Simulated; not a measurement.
{"formula": "BiGaO3", "space_group": "Pmc2_1", "property": "lattice thermal conductivity", "of": {"temperature_K": 600}, "method": {"name": "the phonons' Boltzmann equation with three-phonon, four-phonon and isotope scattering, and wave-like tunnelling between branches, on forces from r²SCAN", "program": "The DFT code, phono3py 4.13 and FourPhonon 1.3, with our own scripts for the force constants", "known_error": "In our tests near 300 K, some in PBEsol, crystals that were too anharmonic for this method or had imaginary modes came out at 0.3 to 4 times the measured value."}, "notes": ["The crystal is taken as perfectly ordered, and any mixing of its elements on one kind of site, as in a solid solution, would usually lower the conductivity, and greatly if their masses differ widely.", "Wavevectors q are in the reciprocal axes of the conventional cell.", "The vibrations are calculated without spin–orbit coupling, which can shift them with such heavy atoms.", "The remaining notes are on the crystal's structure and ground state.", "With spin–orbit coupling a gap in r²SCAN is usually too narrow, so it needn't be nearer the real one than the gap without."], "caution": "Some of these results are doubtful; see the notes after them.", "structure": {"cell": {"a": 3.641, "b": 5.855, "c": 6.032}, "sites": [["Bi", "2a", 0, 0.1735, 0], ["Ga", "2b", 0.5, 0.3084, 0.4327], ["O", "2a", 0, 0.2294, 0.3598], ["O", "2b", 0.5, 0.0381, 0.6175], ["O", "2b", 0.5, 0.4377, 0.1147]], "relaxed_in": "r²SCAN", "starting_structure": "a calculated one from the Alexandria database"}, "values": {"conductivity_W_per_m_K": null}, "ground_state": {"method": "r²SCAN", "program": "dft", "energy_above_hull_meV_per_atom": 42, "magnetic_order": "none"}, "notes_on_the_results": {"notes": ["The conductivity isn't settled, since at 600 K the calculated widths of its phonons are on average 13.2% of their frequencies, and we trust this perturbation theory only up to 8%. The fitted force constants give no imaginary phonon.", "The solution itself came to 1.72 W/(m K), as a mean over directions. That and the figures below may be far off, and count as no values. In our tests, crystals that were too anharmonic mostly came out at 0.4 to 0.9 times their measured conductivities, but CuI at 4 times. The force constants were fitted to the forces in 142 randomly displaced supercells, with Born charges found by perturbation theory with r²SCAN.", "By direction, the solution came to 2.75 W/(m K) along a, 1.24 along b and 1.17 along c.", "The heat capacity is 3.03 MJ/(m³ K). In displacements as large as classical thermal motion's, the cubic forces are 20% of the harmonic ones. The strongest bonds set that figure, which says little of a loosely held atom. Over all the modes, most of which carry little heat, the phonons' widths are on average 13.2% of their frequencies. Four-phonon collisions make 30% of the scattering of those that carry the heat.", "Half of the heat is carried by phonons below 55 cm⁻¹, and nine tenths below 417, in a spectrum that reaches 724. Half is carried by free paths of over 4.9 nm, in modes that hold 0.81% of the heat capacity. Half is carried by phonons that are faster than 2.5 km/s, and half by those that live longer than 2.2 ps. These medians follow whichever modes still carry the heat, so more scattering can raise them. Those figures are of the mean over directions. In the worst one, half of the heat is carried by modes that hold 1.5% of the heat capacity, and the carriers' velocities have a median component that way of 1.5 km/s, and their lifetimes a median of 1.2 ps. In the best, those are 0.40%, 2.2 km/s and 2.7 ps.", "By frequency, in steps of 100 cm⁻¹ from zero, the shares of the heat are 70, 12, 4, 3, 6 and 4%, with 2% above 600. By branch, counted from the lowest at each wavevector, the first 6 carry 18, 23, 16, 6, 7 and 3%, and the other 24 together 26%.", "These are the 8 modes with the largest shares of the heat on this mesh of 1,053 wavevectors, each with its number of equivalent wavevectors, its frequency, speed and lifetime, and their joint share: branch 1 at q = (1/13, 0, 0), ×2, 21 cm⁻¹, 3.1 km/s, 59 ps, 6.5%; branch 2 at q = (1/13, 0, 0), ×2, 23 cm⁻¹, 3.1 km/s, 36 ps, 4.2%; branch 2 at q = (1/13, 1/9, 1/9), ×8, 32 cm⁻¹, 2.7 km/s, 16 ps, 3.7%; branch 1 at q = (1/13, 1/9, 0), ×4, 23 cm⁻¹, 2.6 km/s, 21 ps, 2.6%; branch 3 at q = (0, 1/9, 0), ×2, 31 cm⁻¹, 4.7 km/s, 11 ps, 2.6%; branch 2 at q = (0, 1/9, 1/9), ×4, 23 cm⁻¹, 2.6 km/s, 19 ps, 2.2%; branch 3 at q = (1/13, 0, 0), ×2, 36 cm⁻¹, 4.8 km/s, 8.1 ps, 2.2%; branch 2 at q = (1/13, 1/9, 0), ×4, 27 cm⁻¹, 2.6 km/s, 15 ps, 1.9%. The modes nearest Γ also stand for the longer waves that the mesh misses, so their shares, and those of the lowest frequencies, depend on the mesh. The four-phonon rates are sampled at random, so the lifetime and share of a mode that is scattered mostly that way can be far off.", "It would be 44% higher without four-phonon scattering, the same with one isotope of each element, and the same by relaxation times, which treat every collision as resisting the flow. Tunnelling between modes gives 37% of it, or 0.64 W/(m K), which is left out of the shares of the heat above. Our own correction for the longest sound waves, which phono3py's mesh samples poorly, gives 9% of the conductivity. In grains of 100 nm, whose walls scatter every phonon, it is 1.53 W/(m K), or 89% as much. That includes 0.65 W/(m K) of tunnelling, which was calculated again with the walls' scattering added to the modes' widths. Of the heat in those grains, tunnelling aside, half is carried below 69 cm⁻¹ and nine tenths below 450, and the lowest three branches carry 49%. With tunnelling, the conductivity within such a grain is 2.34 W/(m K) along a, 1.13 along b and 1.10 along c. Tunnelling isn't calculated again for the mean values without four-phonon scattering and with one isotope of each element, but is held at 0.64 W/(m K).", "By the fitted force constants, the lowest optical mode at Γ is 43 cm⁻¹, moving the atoms mostly along a, with 100% of its kinetic energy on Bi; and the lowest mode of the waves that double the cell, at q = (0, 0, 1/2), is 37 cm⁻¹, moving the atoms mostly along a, with 97% of its kinetic energy on Bi. Under 40 cm⁻¹ the fit can be off by tens of cm⁻¹, and can hide a weak instability. A mode can be low because its atoms are heavy, so these shares needn't show which atom is held most loosely.", "At 600 K its phonons are strongly damped. Heat then also shifts their frequencies, which is left out, and can change the value by a third or more.", "A separate calculation of its harmonic spectrum, by frozen waves, found no imaginary mode at its own wavevectors.", "The remaining notes are on the crystal's structure and ground state.", "Another structure of this formula, a measured one (COD 4002370) in space group Pcca, lies 26 meV per atom below the crystal.", "Without spin–orbit coupling, a wide gap in r²SCAN of an oxide of Bi is typically within about 10% of the measured edge of absorption."]}, "run_times": {"this_property": ["Drawing of randomly displaced supercells: 2 s on 4 vCPUs (AMD EPYC).", "r²SCAN single point, 144 runs: from 9 s (30 atoms, 2×2×2 k-mesh) to 41 s (50 atoms, 2×2×2 k-mesh) on 4 vCPUs (AMD EPYC), summing to 45 min.", "r²SCAN single point, 2 runs (50 atoms, 10 k-points): 10 to 11 s each on 16 vCPUs (AMD EPYC).", "r²SCAN DFPT permittivity and Born charges with their ground state (10 atoms, 72 k-points, further k-points of its own for the field's response): 12 s on 16 vCPUs (AMD EPYC).", "phono3py and FourPhonon, phonon Boltzmann transport with three-phonon scattering and randomly sampled four-phonon processes, after a fit of force constants to given forces (10 atoms, 1,053 three-phonon q-points): 4.0 min on 16 vCPUs (AMD EPYC).", "Together these used 4.2 vCPU-hours."]}}